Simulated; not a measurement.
{"material": "β-Ga₂O₃/β-Al₁.₂₅In₀.₂₅Ga₀.₅O₃ on β-Al₁.₂₅In₀.₅Ga₀.₂₅O₃(010)", "family": "junctions of β-Ga₂O₃'s alloys", "design": {"substrate": "beta-Al1.25In0.5Ga0.25O3", "face": "010", "first": "beta-Ga2O3", "second": "beta-Al1.25In0.25Ga0.5O3"}, "junction": "β-Ga₂O₃/β-Al₁.₂₅In₀.₂₅Ga₀.₅O₃ on β-Al₁.₂₅In₀.₅Ga₀.₂₅O₃(010)", "structure": "β-gallia", "substrate": "β-Al₁.₂₅In₀.₅Ga₀.₂₅O₃", "face": "(010)", "method": {"program": "dft", "version": "0.2.0 for most permittivities and relaxations of superlattices", "settings": "PAW at 520 eV. Each layer is relaxed in r²SCAN as a strained bulk crystal. Its band edges are those of a dielectric-dependent hybrid, which is PBE0 with its share of exact exchange set once to the inverse of the layer's electronic permittivity in r²SCAN. r²SCAN adds the shifts from a finer k-mesh and from spin–orbit coupling. The potentials at the atoms of an r²SCAN superlattice line up the two layers, whose middles are held while the interfaces relax, and the barriers are the mean of its two interfaces'."}, "check_against_measurements": {"summary": "The barrier for electrons was compared with 10 measured junctions of β-(Al,Ga)₂O₃ on β-Ga₂O₃ (Bhuiyan et al., 2020, 2021 and 2023; Wakabayashi et al., 2018), each a valence offset from photoemission plus measured gaps, with up to 52% Al, which was rounded to eighths. Its mean error was 0.07 eV in a value and 0.12 eV in a change between two junctions, but nine of the ten come from one laboratory and are uncertain by 0.15 to 0.2 eV, and four are on (100), which isn't offered here since its calculated value depends by up to 0.2 eV on where the alloy's cell is cut. The barrier for holes, on which the type of alignment rests, failed its check, and the face's effect, alloys with In or more Al, other substrates and the gaps are unchecked.", "properties": {"barrier for electrons": {"bar": "met", "least_change_taken_as_resolved": "0.2 eV"}}, "failed": {"barrier for holes": "an error in a change of 0.133 eV, against a bar of 0.06 and 0.125 for predicting no change"}}, "warnings": "An alloy is one small ordered cell, the interfaces are undoped, and the atoms don't vibrate. Whether a layer could be grown, or would relax its strain, separate or take another structure, is untested.", "definitions": "The barrier for electrons is the second layer's conduction edge less the first's, and that for holes is the first's valence edge less the second's. Of the four methods, the last is the result, and the only one that the check against measurements speaks of. The substrate only sets the lattice in the plane. Strain is positive under tension, against a lattice that in an alloy is interpolated linearly between calculated ones.", "barriers_from_the_first_layer_into_the_second_eV": {"r²SCAN": {"electrons": 0.693, "holes": -0.146}, "HSE06": {"electrons": 0.608, "holes": -0.116}, "dielectric-dependent hybrid": {"electrons": 0.744, "holes": 0.146}, "that hybrid with spin–orbit coupling": {"electrons": 0.745, "holes": 0.146}}, "calculated_alignment": "straddling (type I)", "layers": [{"material": "β-Ga₂O₃", "is_an_ordered_model_of_an_alloy": false, "strains_along_the_cell_vectors_in_the_plane_percent": [-0.22, 0.69], "principal_strains_in_the_plane_percent": [-0.47, 1.29], "strain_along_the_growth_percent": -0.33, "mean_bonds_A": {"Ga–O": 2.001, "Ga–O in tetrahedra": 1.846}, "electronic_permittivity_r2scan": 3.78, "share_of_exact_exchange": 0.265, "orbitals_of_the_edges_r2scan": {"valence": {"O 2p": 0.985, "Ga 4p": 0.006, "Ga 3d": 0.007}, "conduction": {"O 2s": 0.317, "O 2p": 0.01, "Ga 4s": 0.661, "Ga 4p": 0.012}}, "gap_eV": {"r²SCAN": 2.984, "HSE06": 4.131, "dielectric-dependent hybrid": 5.0, "that hybrid with spin–orbit coupling": 5.001}, "structure_before_relaxing_A": {"symbols": ["O", "O", "O", "O", "O", "O", "O", "O", "O", "O", "O", "O", "Ga", "Ga", "Ga", "Ga", "Ga", "Ga", "Ga", "Ga"], "cell": [[5.796, 0.0, 0.0], [-2.772943, 12.023382, 0.0], [0.0, 0.0, 3.03163]], "positions": [[0.180024, 1.983858, 0.0], [2.783429, 2.080045, 0.0], [0.114192, 5.963597, 0.0], [2.908865, 6.059784, 0.0], [0.239628, 9.943337, 0.0], [2.843033, 10.039524, 0.0], [4.295336, 0.048094, 1.515815], [1.6261, 3.931646, 1.515815], [4.229504, 4.027833, 1.515815], [-1.206447, 7.995549, 1.515815], [1.396957, 8.091736, 1.515815], [-1.272279, 11.975288, 1.515815], [3.033255, 4.08795, 0.0], [-0.010198, 7.935432, 0.0], [1.376273, 1.923741, 1.515815], [1.646784, 10.099641, 1.515815], [4.358255, 1.082104, 0.0], [-1.335198, 10.941277, 0.0], [0.051273, 4.929586, 1.515815], [2.971784, 7.093795, 1.515815]]}, "structure_after_relaxing_A": {"symbols": ["O", "O", "O", "O", "O", "O", "O", "O", "O", "O", "O", "O", "Ga", "Ga", "Ga", "Ga", "Ga", "Ga", "Ga", "Ga"], "cell": [[5.796, 0.0, 0.0], [-2.772943, 12.023382, 0.0], [0.0, 0.0, 3.029003]], "positions": [[0.17371, 1.96582, -0.0], [2.791502, 2.088574, -0.0], [0.108693, 5.97602, -0.0], [2.914364, 6.047361, -0.0], [0.231555, 9.934807, -0.0], [2.849347, 10.057562, -0.0], [4.300836, 0.035671, 1.514502], [1.618026, 3.923117, 1.514502], [4.235818, 4.045871, 1.514502], [-1.212761, 7.977511, 1.514502], [1.405031, 8.100265, 1.514502], [-1.277779, 11.987711, 1.514502], [3.022959, 4.100132, -0.0], [9.8e-05, 7.92325, -0.0], [1.38657, 1.911559, 1.514502], [1.636487, 10.111823, 1.514502], [4.363033, 1.07555, -0.0], [-1.339976, 10.947831, -0.0], [0.046495, 4.936141, 1.514502], [2.976562, 7.087241, 1.514502]]}}, {"material": "β-Al₁.₂₅In₀.₂₅Ga₀.₅O₃", "is_an_ordered_model_of_an_alloy": true, "strains_along_the_cell_vectors_in_the_plane_percent": [0.92, 1.5], "principal_strains_in_the_plane_percent": [0.78, 1.84], "strain_along_the_growth_percent": -0.84, "mean_bonds_A": {"In–O": 2.138, "Al–O": 1.959, "Al–O in tetrahedra": 1.789, "Ga–O in tetrahedra": 1.844}, "electronic_permittivity_r2scan": 3.32, "share_of_exact_exchange": 0.302, "orbitals_of_the_edges_r2scan": {"valence": {"O 2p": 0.978, "Al 3p": 0.012}, "conduction": {"O 2s": 0.273, "O 2p": 0.116, "In 5s": 0.187, "In 5p": 0.006, "Al 3s": 0.152, "Al 3p": 0.016, "Ga 4s": 0.245}}, "gap_eV": {"r²SCAN": 3.531, "HSE06": 4.624, "dielectric-dependent hybrid": 5.89, "that hybrid with spin–orbit coupling": 5.891}, "structure_before_relaxing_A": {"symbols": ["O", "O", "O", "O", "O", "O", "O", "O", "O", "O", "O", "O", "In", "Al", "Al", "Al", "Al", "Al", "Ga", "Ga"], "cell": [[5.796, 0.0, 0.0], [-2.772943, 12.023382, 0.0], [0.0, 0.0, 2.981616]], "positions": [[0.180024, 1.983858, 0.0], [2.783429, 2.080045, 0.0], [0.114192, 5.963597, 0.0], [2.908865, 6.059784, 0.0], [0.239628, 9.943337, 0.0], [2.843033, 10.039524, 0.0], [4.295336, 0.048094, 1.490808], [1.6261, 3.931646, 1.490808], [4.229504, 4.027833, 1.490808], [-1.206447, 7.995549, 1.490808], [1.396957, 8.091736, 1.490808], [-1.272279, 11.975288, 1.490808], [3.033255, 4.08795, 0.0], [-0.010198, 7.935432, 0.0], [1.376273, 1.923741, 1.490808], [1.646784, 10.099641, 1.490808], [4.358255, 1.082104, 0.0], [-1.335198, 10.941277, 0.0], [0.051273, 4.929586, 1.490808], [2.971784, 7.093795, 1.490808]]}, "structure_after_relaxing_A": {"symbols": ["O", "O", "O", "O", "O", "O", "O", "O", "O", "O", "O", "O", "In", "Al", "Al", "Al", "Al", "Al", "Ga", "Ga"], "cell": [[5.796, 0.0, 0.0], [-2.772943, 12.023382, 0.0], [0.0, 0.0, 2.979685]], "positions": [[0.138315, 1.714303, 0.0], [2.72641, 1.85934, 0.0], [0.196658, 6.136435, -0.0], [2.964639, 6.230278, -0.0], [0.212923, 9.983156, 0.0], [2.810734, 10.127424, 0.0], [4.260236, 0.005308, 1.489843], [1.462283, 3.771402, 1.489843], [4.418337, 4.010561, 1.489843], [-1.099166, 8.073264, 1.489843], [1.408101, 8.241949, 1.489843], [-1.315342, 11.856326, 1.489843], [2.990053, 4.07254, 0.0], [0.066993, 8.046021, -0.0], [1.304966, 1.720128, 1.489843], [1.611564, 10.169982, 1.489843], [4.314441, 0.961242, 0.0], [-1.37028, 10.90313, 0.0], [0.096107, 5.055306, 1.489843], [3.032598, 7.295723, 1.489843]]}}], "superlattice": {"thicknesses_A": {"β-Al₁.₂₅In₀.₂₅Ga₀.₅O₃": 10.4, "β-Ga₂O₃": 10.6}, "atoms_held": [2, 5, 9, 12, 16, 19, 22, 25, 29, 32, 36, 39, 44, 47, 50, 53, 58, 61, 64, 67, 71, 74, 78, 81, 85, 88, 93, 96, 100, 103, 107, 110, 113, 116, 121, 124, 127, 130, 135, 138], "structure_before_relaxing_A": {"symbols": ["O", "O", "O", "O", "O", "O", "O", "O", "O", "O", "O", "O", "O", "O", "O", "O", "O", "O", "O", "O", "O", "O", "O", "O", "O", "O", "O", "O", "O", "O", "O", "O", "O", "O", "O", "O", "O", "O", "O", "O", "O", "O", "In", "In", "In", "In", "Al", "Al", "Al", "Al", "Al", "Al", "Al", "Al", "Al", "Al", "Al", "Al", "Al", "Al", "Al", "Al", "Al", "Ga", "Ga", "Ga", "Ga", "Ga", "Ga", "Ga", "O", "O", "O", "O", "O", "O", "O", "O", "O", "O", "O", "O", "O", "O", "O", "O", "O", "O", "O", "O", "O", "O", "O", "O", "O", "O", "O", "O", "O", "O", "O", "O", "O", "O", "O", "O", "O", "O", "O", "O", "O", "O", "Ga", "Ga", "Ga", "Ga", "Ga", "Ga", "Ga", "Ga", "Ga", "Ga", "Ga", "Ga", "Ga", "Ga", "Ga", "Ga", "Ga", "Ga", "Ga", "Ga", "Ga", "Ga", "Ga", "Ga", "Ga", "Ga", "Ga", "Ga"], "cell": [[5.796, 0.0, 0.0], [-2.772943, 12.023382, 0.0], [0.0, 0.0, 21.030408]], "positions": [[0.138315, 1.714303, -0.0], [0.138315, 1.714303, 2.979685], [0.138315, 1.714303, 5.95937], [0.138315, 1.714303, 8.939055], [2.72641, 1.85934, 2.979685], [2.72641, 1.85934, 5.95937], [2.72641, 1.85934, 8.939055], [0.196658, 6.136435, -0.0], [0.196658, 6.136435, 2.979685], [0.196658, 6.136435, 5.95937], [0.196658, 6.136435, 8.939055], [2.964639, 6.230278, 2.979685], [2.964639, 6.230278, 5.95937], [2.964639, 6.230278, 8.939055], [0.212923, 9.983156, -0.0], [0.212923, 9.983156, 2.979685], [0.212923, 9.983156, 5.95937], [0.212923, 9.983156, 8.939055], [2.810734, 10.127424, 2.979685], [2.810734, 10.127424, 5.95937], [2.810734, 10.127424, 8.939055], [4.260236, 0.005308, 1.489843], [4.260236, 0.005308, 4.469528], [4.260236, 0.005308, 7.449213], [1.462283, 3.771402, 1.489843], [1.462283, 3.771402, 4.469528], [1.462283, 3.771402, 7.449213], [1.462283, 3.771402, 10.428898], [4.418337, 4.010561, 1.489843], [4.418337, 4.010561, 4.469528], [4.418337, 4.010561, 7.449213], [-1.099166, 8.073264, 1.489843], [-1.099166, 8.073264, 4.469528], [-1.099166, 8.073264, 7.449213], [-1.099166, 8.073264, 10.428898], [1.408101, 8.241949, 1.489843], [1.408101, 8.241949, 4.469528], [1.408101, 8.241949, 7.449213], [-1.315342, 11.856326, 1.489843], [-1.315342, 11.856326, 4.469528], [-1.315342, 11.856326, 7.449213], [-1.315342, 11.856326, 10.428898], [2.990053, 4.07254, -0.0], [2.990053, 4.07254, 2.979685], [2.990053, 4.07254, 5.95937], [2.990053, 4.07254, 8.939055], [0.066993, 8.046021, 2.979685], [0.066993, 8.046021, 5.95937], [0.066993, 8.046021, 8.939055], [1.304966, 1.720128, 1.489843], [1.304966, 1.720128, 4.469528], [1.304966, 1.720128, 7.449213], [1.611564, 10.169982, 1.489843], [1.611564, 10.169982, 4.469528], [1.611564, 10.169982, 7.449213], [1.611564, 10.169982, 10.428898], [4.314441, 0.961242, -0.0], [4.314441, 0.961242, 2.979685], [4.314441, 0.961242, 5.95937], [4.314441, 0.961242, 8.939055], [-1.37028, 10.90313, 2.979685], [-1.37028, 10.90313, 5.95937], [-1.37028, 10.90313, 8.939055], [0.096107, 5.055306, 1.489843], [0.096107, 5.055306, 4.469528], [0.096107, 5.055306, 7.449213], [3.032598, 7.295723, 1.489843], [3.032598, 7.295723, 4.469528], [3.032598, 7.295723, 7.449213], [3.032598, 7.295723, 10.428898], [0.17371, 1.96582, 11.943399], [0.17371, 1.96582, 14.972402], [0.17371, 1.96582, 18.001405], [2.791502, 2.088574, 11.943399], [2.791502, 2.088574, 14.972402], [2.791502, 2.088574, 18.001405], [2.791502, 2.088574, -0.0], [0.108693, 5.97602, 11.943399], [0.108693, 5.97602, 14.972402], [0.108693, 5.97602, 18.001405], [2.914364, 6.047361, 11.943399], [2.914364, 6.047361, 14.972402], [2.914364, 6.047361, 18.001405], [2.914364, 6.047361, -0.0], [0.231555, 9.934807, 11.943399], [0.231555, 9.934807, 14.972402], [0.231555, 9.934807, 18.001405], [2.849347, 10.057562, 11.943399], [2.849347, 10.057562, 14.972402], [2.849347, 10.057562, 18.001405], [2.849347, 10.057562, -0.0], [4.300836, 0.035671, 10.428898], [4.300836, 0.035671, 13.457901], [4.300836, 0.035671, 16.486904], [4.300836, 0.035671, 19.515907], [1.618026, 3.923117, 13.457901], [1.618026, 3.923117, 16.486904], [1.618026, 3.923117, 19.515907], [4.235818, 4.045871, 10.428898], [4.235818, 4.045871, 13.457901], [4.235818, 4.045871, 16.486904], [4.235818, 4.045871, 19.515907], [-1.212761, 7.977511, 13.457901], [-1.212761, 7.977511, 16.486904], [-1.212761, 7.977511, 19.515907], [1.405031, 8.100265, 10.428898], [1.405031, 8.100265, 13.457901], [1.405031, 8.100265, 16.486904], [1.405031, 8.100265, 19.515907], [-1.277779, 11.987711, 13.457901], [-1.277779, 11.987711, 16.486904], [-1.277779, 11.987711, 19.515907], [3.022959, 4.100132, 11.943399], [3.022959, 4.100132, 14.972402], [3.022959, 4.100132, 18.001405], [9.8e-05, 7.92325, 11.943399], [9.8e-05, 7.92325, 14.972402], [9.8e-05, 7.92325, 18.001405], [9.8e-05, 7.92325, -0.0], [1.38657, 1.911559, 10.428898], [1.38657, 1.911559, 13.457901], [1.38657, 1.911559, 16.486904], [1.38657, 1.911559, 19.515907], [1.636487, 10.111823, 13.457901], [1.636487, 10.111823, 16.486904], [1.636487, 10.111823, 19.515907], [4.363033, 1.07555, 11.943399], [4.363033, 1.07555, 14.972402], [4.363033, 1.07555, 18.001405], [-1.339976, 10.947831, 11.943399], [-1.339976, 10.947831, 14.972402], [-1.339976, 10.947831, 18.001405], [-1.339976, 10.947831, -0.0], [0.046495, 4.936141, 10.428898], [0.046495, 4.936141, 13.457901], [0.046495, 4.936141, 16.486904], [0.046495, 4.936141, 19.515907], [2.976562, 7.087241, 13.457901], [2.976562, 7.087241, 16.486904], [2.976562, 7.087241, 19.515907]]}, "structure_after_relaxing_A": {"symbols": ["O", "O", "O", "O", "O", "O", "O", "O", "O", "O", "O", "O", "O", "O", "O", "O", "O", "O", "O", "O", "O", "O", "O", "O", "O", "O", "O", "O", "O", "O", "O", "O", "O", "O", "O", "O", "O", "O", "O", "O", "O", "O", "In", "In", "In", "In", "Al", "Al", "Al", "Al", "Al", "Al", "Al", "Al", "Al", "Al", "Al", "Al", "Al", "Al", "Al", "Al", "Al", "Ga", "Ga", "Ga", "Ga", "Ga", "Ga", "Ga", "O", "O", "O", "O", "O", "O", "O", "O", "O", "O", "O", "O", "O", "O", "O", "O", "O", "O", "O", "O", "O", "O", "O", "O", "O", "O", "O", "O", "O", "O", "O", "O", "O", "O", "O", "O", "O", "O", "O", "O", "O", "O", "Ga", "Ga", "Ga", "Ga", "Ga", "Ga", "Ga", "Ga", "Ga", "Ga", "Ga", "Ga", "Ga", "Ga", "Ga", "Ga", "Ga", "Ga", "Ga", "Ga", "Ga", "Ga", "Ga", "Ga", "Ga", "Ga", "Ga", "Ga"], "cell": [[5.796, 0.0, 0.0], [-2.772943, 12.023382, 0.0], [0.0, 0.0, 21.030408]], "positions": [[0.122311, 1.791125, 0.056627], [0.128955, 1.746264, 2.999681], [0.138315, 1.714303, 5.95937], [0.108314, 1.783252, 8.879904], [2.728575, 1.87041, 3.000512], [2.72641, 1.85934, 5.95937], [2.754711, 1.893117, 8.890369], [0.151936, 6.016199, -0.045582], [0.192384, 6.114919, 2.967663], [0.196658, 6.136435, 5.95937], [0.160971, 6.09092, 8.972086], [2.960741, 6.212714, 2.994179], [2.964639, 6.230278, 5.95937], [2.942211, 6.20958, 8.924076], [0.252653, 9.973151, 0.038177], [0.213216, 9.985378, 2.984726], [0.212923, 9.983156, 5.95937], [0.204972, 9.964513, 8.942675], [2.812911, 10.127665, 2.995728], [2.810734, 10.127424, 5.95937], [2.809389, 10.123015, 8.920707], [4.27234, 0.006991, 1.501071], [4.260236, 0.005308, 4.469528], [4.257193, -0.004459, 7.440231], [1.484669, 3.768809, 1.472796], [1.462283, 3.771402, 4.469528], [1.480143, 3.779977, 7.467626], [1.54562, 3.875692, 10.544548], [4.407169, 3.988922, 1.457956], [4.418337, 4.010561, 4.469528], [4.411353, 4.022118, 7.471216], [-1.128133, 8.057574, 1.548864], [-1.099166, 8.073264, 4.469528], [-1.098766, 8.060423, 7.447322], [-1.156459, 8.028729, 10.390689], [1.411326, 8.22059, 1.559086], [1.408101, 8.241949, 4.469528], [1.402378, 8.23069, 7.44289], [-1.310478, 11.922284, 1.560447], [-1.315342, 11.856326, 4.469528], [-1.314889, 11.864862, 7.444692], [-1.303459, 11.895662, 10.373478], [3.013603, 4.082989, -0.06541], [2.998649, 4.072691, 2.970298], [2.990053, 4.07254, 5.95937], [3.017356, 4.0852, 8.997179], [0.07348, 8.029245, 2.995154], [0.066993, 8.046021, 5.95937], [0.056588, 8.010664, 8.938413], [1.314463, 1.770067, 1.526437], [1.304966, 1.720128, 4.469528], [1.317769, 1.741899, 7.424822], [1.602001, 10.15849, 1.52916], [1.611564, 10.169982, 4.469528], [1.609966, 10.159401, 7.441604], [1.605519, 10.13836, 10.398523], [4.324127, 0.991861, 0.032459], [4.316203, 0.971241, 2.989153], [4.314441, 0.961242, 5.95937], [4.318276, 0.966428, 8.913285], [-1.369973, 10.898144, 2.995817], [-1.37028, 10.90313, 5.95937], [-1.37116, 10.892766, 8.919283], [0.096966, 5.011989, 1.491336], [0.096107, 5.055306, 4.469528], [0.104667, 5.047305, 7.452348], [3.015253, 7.274996, 1.502122], [3.032598, 7.295723, 4.469528], [3.030754, 7.289316, 7.451718], [2.996176, 7.20607, 10.454426], [0.16103, 1.873217, 11.938128], [0.17371, 1.96582, 14.972402], [0.168988, 1.909827, 17.999515], [2.773119, 2.054084, 11.943726], [2.791502, 2.088574, 14.972402], [2.775374, 2.064994, 17.999402], [2.754367, 1.897102, 0.048933], [0.137213, 6.044135, 11.982975], [0.108693, 5.97602, 14.972402], [0.131262, 6.021134, 17.96789], [2.922088, 6.085623, 11.925315], [2.914364, 6.047361, 14.972402], [2.919496, 6.060516, 18.016871], [2.946723, 6.211193, 0.014592], [0.2467, 9.960423, 11.902498], [0.231555, 9.934807, 14.972402], [0.237876, 9.952336, 17.990917], [2.799101, 10.068152, 11.87263], [2.849347, 10.057562, 14.972402], [2.839855, 10.055658, 18.011216], [2.809131, 10.059485, 0.06884], [4.271096, -0.007177, 10.389033], [4.290003, 0.025356, 13.463114], [4.300836, 0.035671, 16.486904], [4.294891, 0.055301, 19.565747], [1.610231, 3.919478, 13.464245], [1.618026, 3.923117, 16.486904], [1.551089, 3.867835, 19.414728], [4.326197, 4.030958, 10.614754], [4.237931, 4.056524, 13.484937], [4.235818, 4.045871, 16.486904], [4.316552, 4.008904, 19.348472], [-1.219704, 8.010095, 13.456442], [-1.212761, 7.977511, 16.486904], [-1.193164, 8.040445, 19.509038], [1.410613, 8.200926, 10.379296], [1.408447, 8.118553, 13.45597], [1.405031, 8.100265, 16.486904], [1.404315, 8.145262, 19.512625], [-1.288317, 11.956835, 13.441355], [-1.277779, 11.987711, 16.486904], [-1.295362, 11.931831, 19.520705], [3.006031, 4.091376, 12.004544], [3.022959, 4.100132, 14.972402], [3.008007, 4.081757, 17.950698], [0.006552, 7.976762, 11.942412], [9.8e-05, 7.92325, 14.972402], [0.010712, 7.958195, 17.990039], [0.026584, 7.978014, -0.005045], [1.32402, 1.814022, 10.405112], [1.377531, 1.87969, 13.445261], [1.38657, 1.911559, 16.486904], [1.32286, 1.834447, 19.543014], [1.641341, 10.117347, 13.445346], [1.636487, 10.111823, 16.486904], [1.637058, 10.145101, 19.537739], [4.329644, 1.02454, 11.919789], [4.363033, 1.07555, 14.972402], [4.342182, 1.058217, 18.016365], [-1.365941, 10.9176, 11.921355], [-1.339976, 10.947831, 14.972402], [-1.346804, 10.93586, 17.989107], [-1.363158, 10.92432, 0.024182], [0.064399, 5.01274, 10.47531], [0.045451, 4.94863, 13.457347], [0.046495, 4.936141, 16.486904], [0.057171, 4.978048, 19.46268], [2.97817, 7.098045, 13.459814], [2.976562, 7.087241, 16.486904], [2.990594, 7.169083, 19.488929]]}}, "run_times": ["r²SCAN relaxation of a strained layer in the DFT code, 2 runs (20 atoms): 20 to 65 s each on 16 vCPUs (AMD EPYC, Intel Xeon).", "r²SCAN bands and permittivity of a strained layer in the DFT code, 2 runs (20 atoms): 76 to 101 s each on 16 vCPUs (AMD EPYC).", "r²SCAN, HSE06, dielectric-dependent hybrid and spin–orbit levels of a strained layer in the DFT code, 2 runs (20 atoms): 62 to 70 s each on 16 vCPUs (AMD EPYC).", "r²SCAN relaxation of the superlattice (140 atoms): 308 s on 16 vCPUs (AMD EPYC)."]}